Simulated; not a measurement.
{"property": "XPS core-level shifts at a defect", "host": "bixbyite Y₂O₃", "formula": "Y2O3", "space_group": "Ia-3", "defect": "Si on a site of Y next to an interstitial O", "symbol": "Si_Y–O_i(-1)", "charge": -1, "series": ["Core-level shifts of Si in bixbyite Y₂O₃", "Core-level shifts of the host's atoms around a guest on a site of Y next to an interstitial O in bixbyite Y₂O₃"], "method": "Every value is calculated by DFT, and not measured, in the plane-wave PAW program VASP 6.6.1. The cell has 160 sites, on a lattice from r²SCAN in our DFT code, with one mean-value k-point, a cutoff of 410 eV and the PAW files O, Si_GW and Y_sv. The start is the lowest state of this charge in an earlier search of many sites, shapes and spins, in r²SCAN and HSE06. Its relaxation is in the meta-GGA r²SCAN, as a closed shell. That state's bonds, charges and core levels are used to choose at most three atoms, within 5.5 Å of the defect. On that structure, r²SCAN, the screened hybrid HSE06 and the GGA PBEsol give each one's binding energy as the difference of two total energies (ΔSCF), without and with a whole core hole. Its electron leaves the cell, the valence electrons relax, and the atoms and the other core electrons are held. The hole has no spin, and there is no spin–orbit coupling. Such an energy holds a constant of the PAW file, so only its shift is given, from a reference in the same supercell. Our own code aligns each cell with the perfect one by its far atoms' core levels, and takes out the potential of a charged defect's images, as Kumagai and Oba's point charges (Phys. Rev. B 89, 195205) in the crystal's calculated static permittivity. Bader charges are from critic2, with the smooth valence density summed in the whole density's basins, so they can differ from all-electron ones. The warm-ups start from neutral atoms' density, which in a charged cell draws a harmless warning from VASP's mixer (BRMIX).", "definitions": "A positive shift is to a higher binding energy. It's that between two peaks of one sample, with one Fermi level, in the limit of few defects. A defect that moves the Fermi level also moves all the peaks together, which isn't counted. A charged defect's own potential is counted, with no screening by free carriers or by a nearby defect of the other sign. The initial-state part is from the Kohn–Sham core level in the ground state, and the screening part is the rest, which is negative where the electrons screen the hole better than at the reference. The final state is the one that an SCF with a closed shell reached, and there are no satellites, widths or intensities. Few atoms lie beside a dilute defect, so a shift doesn't show that its peak could be seen. A small v is a vacancy.", "lab_check": "This method missed its lab check, whose mark was a mean miss of 25%. On 36 shifts of a host's atom with one or two known bonds changed, r²SCAN's mean miss was 0.63 eV, or 56% of the measured shifts' mean size (59% in HSE06 and 52% in PBEsol). Of the 34 that were measured at 0.3 eV or more, it gave 33 the right sign and 1 almost no shift, but it gave the smaller shift of Si–H in silicon the wrong sign. All are lines of O, C, Si, Ge or As, so no metal's line was checked, and none was measured at a lone defect in a bulk crystal. They are of the same bond at a surface, at an interface or in a film, where its strain, screening and charge differ. Our shift was too large in 13 of the 14 where our defect was charged (mostly O–H), and too small in 15 of the 22 where it was neutral. On 6 shifts between two forms of a guest, mostly in heavily doped or implanted samples, r²SCAN's mean miss was 2.55 eV (89%), with every sign right. Most of that miss is from two shifts in SiO₂ between forms of opposite charge, which it made about 2.5 times too large.", "known_error": "In our tests in r²SCAN, a cell about twice as large moved 35 shifts at 16 charged defects by a mean 0.02 eV (1.5% of their mean size) and at most 0.08, and 12 shifts at 6 neutral ones by a mean 0.04 eV (6%) and at most 0.15, at a deep defect in silicon. A cutoff of 600 eV with harder PAW files for the light elements moved 20 shifts by a mean 0.01 eV (0.7%). Like atoms' core levels in the perfect cells differ by up to 0.04 eV, and mostly by under 0.01, so a shift of under 0.1 eV means little. Searching 61 defects again, with three times the random moves, found a lower state at 7 of their 183 stable charges (4%).", "notes": ["In our tests on a few gas molecules, the frozen core of this PAW file for Si made Si 2p shifts about 10% larger than all-electron ΔSCF's in PySCF with bonds to F or Cl, and about 20% with bonds to O."], "lines": [{"line": "Si 2p", "atom": "Si2", "which": "the defect's own Si", "neighbours_in_r²SCAN": "4 O at 1.63 to 1.66 Å", "Bader_charge_in_r²SCAN_e": 3.17, "against": "the line of Si_Y(+1) in the same crystal", "shift_eV": {"r²SCAN": -0.58, "HSE06": -0.59, "PBEsol": -0.54}, "agreement_between_methods": "The three methods agree on the sign. They span 0.05 eV, or 9% of their mean size.", "parts_in_r²SCAN_eV": {"initial_state": -0.64, "screening": 0.06}, "alignment_and_images_included_in_r²SCAN_eV": -0.42, "reference_sites_in_r²SCAN": [{"neighbours": "4 O at 1.69 Å", "Bader_charge_e": 3.16}]}, {"line": "O 1s", "atom": "O1", "which": "part of the defect itself, on no site of O's own or sharing one", "neighbours_in_r²SCAN": "1 Si at 1.63 Å and 3 Y at 2.28 to 2.30 Å", "Bader_charge_in_r²SCAN_e": -1.55, "against": "the line of O in the perfect crystal", "shift_eV": {"r²SCAN": 0.62, "HSE06": 0.64, "PBEsol": 0.59}, "agreement_between_methods": "The three methods agree on the sign. They span 0.05 eV, or 8% of their mean size.", "parts_in_r²SCAN_eV": {"initial_state": -0.09, "screening": 0.71}, "alignment_and_images_included_in_r²SCAN_eV": -0.19, "reference_sites_in_r²SCAN": [{"neighbours": "4 Y at 2.25 to 2.33 Å", "Bader_charge_e": -1.47}]}, {"line": "Y 3d", "atom": "Y8", "which": "the Y whose bonds the defect changes most, or one of several such, which is on or near a site of its own, 2.3 Å from the nearest part of the defect", "neighbours_in_r²SCAN": "7 O at 2.23 to 2.77 Å", "Bader_charge_in_r²SCAN_e": 2.21, "against": "the line of Y on the same kind of site in the perfect crystal", "shift_eV": {"r²SCAN": 0.09, "HSE06": 0.1, "PBEsol": 0.07}, "shift_from_the_mean_line_of_all_its_sites_eV": {"r²SCAN": 0.07, "HSE06": 0.07, "PBEsol": 0.04}, "agreement_between_methods": "The three methods agree that it's within 0.1 eV of zero. They span 0.03 eV.", "parts_in_r²SCAN_eV": {"initial_state": 0.13, "screening": -0.04}, "alignment_and_images_included_in_r²SCAN_eV": -0.18, "reference_sites_in_r²SCAN": [{"share": 0.25, "neighbours": "6 O at 2.28 Å", "Bader_charge_e": 2.21, "shift_from_the_mean_eV": 0.08}, {"is_this_atom's": true, "share": 0.75, "neighbours": "6 O at 2.25 to 2.33 Å", "Bader_charge_e": 2.2, "shift_from_the_mean_eV": -0.03}]}], "structure_in_r²SCAN": {"shape": "One O lies between the sites, with 1 Si at 1.63 Å, 3 Y at 2.28 to 2.30 Å and 6 O at 2.48 to 2.62 Å. One Si lies between the sites, with 4 O at 1.63 to 1.66 Å. A 6-fold site of Y is empty, 2.62 Å from the O and 1.01 Å from the Si. Those two atoms are 1.63 Å apart. The empty site of Y is of kind 2 of 2, which has 6 O at 2.25 to 2.33 Å in the perfect crystal.", "largest_force_eV_per_Å": 0.03, "triplet_above_the_closed_shell_at_this_structure_and_k_point_eV": 4.68, "nearest_and_most_shifted_atoms": {"columns": "atom, x, y and z (Å from the defect's middle), Bader charge (e), and initial-state shift (eV; O 1s, Si 2p and Y 3d) from its own site in the perfect crystal, or for one of the defect's own atoms from its reference", "rows": ["O1 0.897 -0.844 -0.698 -1.55 -0.09", "Si2 -0.071 0.182 0.114 +3.17 -0.64", "O3 -1.518 -0.309 -0.534 -1.58 +0.52", "O4 0.517 1.646 -0.394 -1.59 +0.70", "O5 0.433 -0.128 1.663 -1.58 +0.62", "Y6 2.144 0.485 -2.064 +2.21 -0.03", "Y7 2.168 -2.014 0.802 +2.22 -0.03", "Y8 -0.292 -2.323 -1.997 +2.21 +0.13", "O9 3.461 -0.918 -0.692 -1.44 -0.45", "O10 1.243 -3.394 -0.685 -1.44 -0.41", "O11 -1.829 2.203 2.423 -1.43 -1.01", "O12 0.639 -0.771 -3.304 -1.45 -0.35", "O13 -2.316 2.480 -0.896 -1.43 -0.82", "O14 -2.358 -1.080 2.147 -1.42 -0.86", "Y15 -3.132 0.773 -1.972 +2.21 -0.05", "Y16 -3.125 -1.933 0.344 +2.20 -0.17", "Y17 -3.106 3.293 0.967 +2.20 -0.52", "Y18 -3.130 0.678 3.227 +2.20 -0.62"]}, "references": {"Si_Y(+1)": "One Si lies 0.36 Å from a 6-fold site of Y, with 4 O at 1.69 Å. The site of Y that holds Si is of kind 2 of 2, which has 6 O at 2.25 to 2.33 Å in the perfect crystal."}, "primitive_cell_Å": ["5.3045 5.3045 5.3045", "5.3045 -5.3045 -5.3045", "-5.3045 5.3045 -5.3045"], "supercell_matrix": [[-1, 1, 0], [0, -1, 1], [1, 2, 1]], "nearest_image_Å": 15}, "run_times": ["r²SCAN relaxation in VASP, with core levels and a triplet's single point, 2 runs (160 to 161 atoms): 1,591 to 1,912 s each on 16 vCPUs (Intel Xeon).", "r²SCAN relaxation of the perfect cell in VASP, with core levels and Bader charges (160 atoms): 566 s on 16 vCPUs (AMD EPYC).", "r²SCAN single point in VASP, and its Bader charges in critic2, 3 runs (160 to 161 atoms): 515 to 779 s each on 16 vCPUs (AMD EPYC).", "r²SCAN single points without a core hole and with each, in VASP, from a semilocal warm-up, 4 runs (160 to 161 atoms): 598 to 3,636 s each on 16 vCPUs (AMD EPYC, Intel Xeon).", "HSE06 single point without a core hole, in VASP, from a semilocal warm-up, 3 runs (160 to 161 atoms): 2,992 to 4,170 s each on 16 vCPUs (AMD EPYC).", "HSE06 single point with a core hole, in VASP, from a semilocal warm-up, 7 runs (160 to 161 atoms): 2,677 to 4,403 s each on 16 vCPUs (AMD EPYC, Intel Xeon).", "PBEsol single points without a core hole and with each, in VASP, from a semilocal warm-up, 4 runs (160 to 161 atoms): 494 to 1,552 s each on 16 vCPUs (AMD EPYC).", "PBEsol single point without a core hole, in VASP, from a semilocal warm-up (160 atoms): 256 s on 16 vCPUs (AMD EPYC)."]}